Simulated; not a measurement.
{"formula": "Bi2MgMnO6", "space_group": "R3", "property": "orbital make-up of the electronic states", "method": {"name": "r²SCAN+U (U = 1.7 eV on Mn), with Löwdin's projections of the states", "program": "our DFT code", "known_error": "In our tests on eleven compounds of Cr to Ni, VASP's U, which acts on other orbitals than our DFT code's, gave the d states 1 to 9 points more of the valence edge, in one made the lowest empty state another band's, and moved the d states' centre up by up to 0.4 eV and the anion's p down by up to 0.6 in the five where those were compared, while another choice of orbitals often changes a share by 10 to 60% of itself."}, "notes": ["Our DFT code projects the states on free atoms' orbitals, made orthogonal by Löwdin's method, and our own script averages over energy, so counts and shares are approximate.", "A shell's centre is the mean energy of the middle 80% of its filled states, over all its element's atoms, and its marks are the means around their 10% and 90% points. Its count includes its share of the bonds, so a formally empty shell has one too.", "What a shell has below the lowest energy that is counted, as in the 2s bands of N, O and F, is left out, so its count can be short.", "Energies are from the valence-band top, and states are counted down to −12 eV, or −17 for Bi 6s. A shell may have gaps between its marks, so its centre is a mean and needn't be a level. Weight in a distant band can pull a mark far out, and the centre too.", "The U lowers the filled states of the shell that it acts on and raises the empty ones, so these figures depend on its size.", "The shares of the highest filled and the lowest empty state are means over any states that are degenerate with them. Those within 0.3 eV can differ, since a flatter band nearby can outweigh that state.", "The rest of the states lies in shells that aren't named, such as most elements' outer s, or in no orbital, as between the atoms. Most metals' empty p shells aren't projected on, so their neighbours' counts and shares take in part of that weight.", "These states are calculated without spin–orbit coupling, which would split Bi 6p.", "The remaining notes are on the crystal's structure and ground state.", "In our tests on oxides, the gap in r²SCAN with a U missed measured ones by 0.5 eV on average, and was about as often too wide as too narrow.", "r²SCAN+U can choose the wrong magnetic order, or give one to a crystal that really has none."], "values": {"filled_shells": {"Bi 6s": {"electrons_per_atom": 1.8, "centre_eV": -8.36, "lower_mark_eV": -9.8, "upper_mark_eV": -1.0}, "Bi 6p": {"electrons_per_atom": 1.3, "centre_eV": -3.62, "lower_mark_eV": -5.5, "upper_mark_eV": -1.5}, "Mn 3d": {"electrons_per_atom": 4.8, "centre_eV": -4.06, "lower_mark_eV": -5.7, "upper_mark_eV": -1.4}, "O 2p": {"electrons_per_atom": 5.1, "centre_eV": -2.7, "lower_mark_eV": -5.2, "upper_mark_eV": -0.7}}, "shares_within_0.3_eV_of_the_valence_band_top_percent": {"O 2p": 80, "Bi 6s": 11, "Mn 3d": 4, "Bi 6p": 3, "the rest": 2}, "shares_within_0.3_eV_of_the_conduction_band_bottom_percent": {"Mn 3d": 51, "O 2p": 31, "Bi 6p": 6, "the rest": 12}, "shares_of_the_highest_filled_state_percent": {"O 2p": 78, "Bi 6s": 13, "Mn 3d": 5, "Bi 6p": 3, "the rest": 2}, "shares_of_the_lowest_empty_state_percent": {"Mn 3d": 50, "O 2p": 24, "Bi 6p": 10, "the rest": 16}}, "structure": {"cell": {"a": 5.511, "c": 13.634}, "sites": [["Bi", "3a", 0, 0, 0], ["Bi", "3a", 0, 0, 0.4987], ["Mg", "3a", 0, 0, 0.225], ["Mn", "3a", 0, 0, 0.7172], ["O", "9b", 0.1075, 0.773, 0.789], ["O", "9b", 0.1162, 0.3635, 0.2947]], "relaxed_in": "r²SCAN+U (U = 1.7 eV on Mn)", "starting_structure": "a calculated one, made by putting other elements into a structure from the Materials Project or the Crystallography Open Database and relaxing it with the learned potential PET-OMat"}, "ground_state": {"method": "r²SCAN+U", "program": "our DFT code", "energy_above_hull_meV_per_atom": 11, "magnetic_order": "antiferromagnetic"}, "run_times": {"this_property": ["Our DFT code, r²SCAN+U single point with density of states (20 atoms, 100 k-points, 700-point k-mesh for the density of states, spin-polarised): 4.3 min on 16 vCPUs (AMD EPYC)."]}}